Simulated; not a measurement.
{"title": "Infrared bands before and after a step. First ligand exchange, on hydroxylated monoclinic HfO₂(-111), with 2.3 terminal OH and 2.3 bridging OH per nm²: Si(nPr)Cl₃ binds at O–H and loses Cl as HCl", "sort": "first ligand exchange", "process": "Steps of this sort occur in an inhibitor's adsorption for area-selective deposition. These molecules and this surface are one of many combinations that were calculated for comparison, and need not be a working process.", "equation": "O–H* + Si(nPr)Cl₃ → O–Si(nPr)Cl₂* + HCl", "notation": "A star marks what is bound to the surface. nPr is propyl.", "surface": "hydroxylated monoclinic HfO₂(-111), with 2.3 terminal OH and 2.3 bridging OH per nm²", "molecules": ["Si(nPr)Cl₃, trichloro(propyl)silane", "HCl, hydrogen chloride"], "series": [{"series": "on several surfaces: Si(nPr)Cl₃ binds at X–H and loses Cl as HCl", "what_changes": "the surface", "here": "hydroxylated monoclinic HfO₂(-111), with 2.3 terminal OH and 2.3 bridging OH per nm²"}, {"series": "on hydroxylated monoclinic HfO₂(-111), with 2.3 terminal OH and 2.3 bridging OH per nm²: Si(nPr)L₃ binds at O–H and loses L as HL", "what_changes": "the ligand L", "here": "Cl"}, {"series": "on hydroxylated monoclinic HfO₂(-111), with 2.3 terminal OH and 2.3 bridging OH per nm²: a precursor of Si binds at O–H and loses Cl as HCl", "what_changes": "the rest of the precursor", "here": "Si(nPr)Cl₃"}], "method": {"structures": "The slab was cut from the bulk crystal, with 3 trilayers, of which the lowest is held. Water was split on it, at places that were sought with the learned potential PET-MAD and ranked in r²SCAN+rVV10. Its back has the same ending, which is held too. The cell has r²SCAN+rVV10's own lattice constants. A terminal OH can lean over to bridge two Hf at almost no change of energy, so an adsorbate can move it. On the like face of ZrO₂ every OH is bridging. A learned potential (or in a few steps a rule) proposed the step's product, and r²SCAN+rVV10 in our DFT code relaxed it and the surface before the step. Lower forms may exist. The periodic cell is 11.87 by 12.09 Å at 114°, with about 10 Å of vacuum along z. For this record each method relaxed all but the 45 held atoms again, in that same cell, by our quasi-Newton optimiser on VASP's forces, to 0.015 eV/Å unless a doubt says otherwise.", "dft": "Plane-wave PAW DFT in VASP 6.6.1, with a cutoff of 520 eV, the Γ point alone, Gaussian smearing of 0.01 eV, a dipole correction, and no spin unless a note says so. A value is r²SCAN+rVV10's unless it names another method.", "vibrations": "Each method's force constants are from central differences of its forces, at ±0.03 Å, or ±0.015 Å for an H on C, N, O, F or another H. Only the atoms whose positions are listed move: the added and the reacting groups, some other groups whose bond to H the step stretches, shortens or turns, and some of the atoms that hold them. The others are held in place, and atoms that a translation of the slab relates share their constants.", "bands": "A band gathers nearby modes with one assignment, and gives their summed intensity and their mean wavenumber, weighted by the intensities of r²SCAN+rVV10's modes. Another method's modes, and those with every moving H replaced by D, are matched by overlap, and left out where that is poor. Modes under 300 cm⁻¹ aren't given, nor the slab's own, nor most that are dark because like groups move out of phase. A band's coupling is the kinetic energy that the held neighbours would have as free masses, as a share of its own. It's stated from 4%, where the band is less sure, and the band is left out from 8%, or from 30% for a ligand's own motion. Some that are given still lie among the slab's own phonons, and would mix with them.", "assignments": "Our code makes the assignments, by each bond's share of the potential energy and the bends' kinetic energies. Shares are rough for bends, and for bonds in a ring or a bridge, so a name with a share under half is unsure too. “On” lists a group's bonded neighbours, and a dash says nothing of a bond's order. Symmetric and antisymmetric compare a bridge's bonds to like atoms, and otherwise the like bonds of the atom that is named first. A skeletal bend changes the directions of the named atom's bonds to heavy atoms. Its share is scaled down above 1100 cm⁻¹, where such motion is mostly recoil. A group is called hydrogen-bonded if its H points towards a C, N, O or F within 2.2 Å, and weakly so within 2.6 Å. Those limits are 2.3 and 2.9 Å for a heavier chalcogen or halogen, and 1.8 and 2.05 Å for a hydride. A force constant is the Cartesian one between the bond's two atoms, along the bond, and not a valence one.", "intensities": "An intensity is the usual double-harmonic one, per mole of cells, for only the named directions of the field. The normal one is from the slope of the whole cell's dipole, so it includes the slab's screening, and is that for a field in the vacuum. That slope is found from the forces in fields of ±0.1 V/Å in PBEsol, and otherwise from the displacements. The in-plane one sums both directions, from PBEsol's Born charges by perturbation theory, with no dipole correction. These are rough on so few k-points, and what their sum misses zero by is taken off the slab's own heavy atoms. ", "anharmonicity": "“With anharmonicity” is an estimate for stretches of H, which takes each bond as a Morse oscillator whose exponent is from DFT's forces at ±0.06 Å, with one exponent for all of a carbon's H. It's rough for hydrogen-bonded groups."}, "known_errors": ["Against 27 measured bands of groups on oxides and nitrides, mostly as powders or films, r²SCAN+rVV10's wavenumbers (with anharmonicity for stretches of H, and otherwise harmonic) are a median 1.5% off, or 27 cm⁻¹, with 11 too high. 25 are within 6%, and the worst is 9% off. Of 24 differences of 20 cm⁻¹ or more between like bands, 19 have the right sign, and their median error is 60%. 2 more measured bands couldn't be matched with a calculated one. 1 hadn't finished, and couldn't turn the verdict. That missed our marks, which were a median of 2.5%, nine in ten within 6%, four signs in five, and differences to 50%.", "Intensities weren't checked on surfaces. In 21 measured bands of 8 small gases, r²SCAN+rVV10's are a median 18% off, and lie between 0.7 and 1.6 times the measured ones, which are themselves unsure by 10 to 20%.", "On 10 structures, letting one more shell of atoms move moved the bands above 1200 cm⁻¹ by a median of under 0.1% (at most 0.9%), and moved or split the lower ones by a median 0.7% (at most 7.4%). The former's intensities of over 10 km/mol changed by a median of under 1% (at most 87%).", "On 10 structures, a cutoff of 800 eV with finer grids (or on a metal a finer k-mesh and semicore shells) moved the bands above 1200 cm⁻¹ by a median 0.4% (at most 0.9%), and moved or split the lower ones by a median 0.2% (at most 2.1%). The former's intensities of over 10 km/mol changed by a median 3% (at most 25%).", "Wavenumbers are unscaled, and are for this one structure at rest, with its periodic images moving in phase. Overtones, Fermi resonances, line widths, temperature, other conformers and sites, and coupling to groups that are held are all left out."], "before_the_step": {"moving_atoms": "HfH₃O₄", "modes_given": "10 of 24", "bands": [{"assignment": "O–H stretch of OH on Hf", "at": "O121", "modes": 1, "harmonic_per_cm": {"r²SCAN+rVV10": 3809, "rev-vdW-DF2": 3684, "PBEsol": 3704}, "with_anharmonicity_per_cm": 3623, "harmonic_with_D_per_cm": 2772, "bond_Å": {"r²SCAN+rVV10": 0.961, "rev-vdW-DF2": 0.972, "PBEsol": 0.972}, "force_constant_eV_per_Å2": 49.7}, {"assignment": "O–H stretch of hydrogen-bonded OH on two Hf", "at": "O115 O116", "modes": 2, "harmonic_per_cm": {"r²SCAN+rVV10": 3110, "rev-vdW-DF2": 2947, "PBEsol": 2684}, "with_anharmonicity_per_cm": 2811, "harmonic_with_D_per_cm": 2269, "bond_Å": {"r²SCAN+rVV10": 0.997, "rev-vdW-DF2": 1.012, "PBEsol": 1.03}, "force_constant_eV_per_Å2": 34.0, "hydrogen_bond": "1.73 Å from H to O"}, {"assignment": "bend of OH on two Hf", "at": "O115 O116", "modes": 2, "harmonic_per_cm": {"r²SCAN+rVV10": 1084, "rev-vdW-DF2": 1075, "PBEsol": 1139}, "range_per_cm": [1081, 1089], "harmonic_with_D_per_cm": 786, "normal_intensity_km_per_mol": {"r²SCAN+rVV10": 2.0, "rev-vdW-DF2": 1.4, "PBEsol": 0.7}}, {"assignment": "bend of OH on two Hf", "at": "O115 O116", "modes": 2, "harmonic_per_cm": {"r²SCAN+rVV10": 936, "rev-vdW-DF2": 939, "PBEsol": 1015}, "range_per_cm": [923, 943], "harmonic_with_D_per_cm": 679}, {"assignment": "bend of OH on Hf", "at": "O121", "share_percent": 79, "modes": 1, "harmonic_per_cm": {"r²SCAN+rVV10": 693, "rev-vdW-DF2": 682, "PBEsol": 689}}, {"assignment": "torsion of OH on Hf", "at": "O121", "share_percent": 63, "mixed_with": "motion of the slab's own bonds (24%)", "coupling_percent": 5, "modes": 1, "harmonic_per_cm": {"r²SCAN+rVV10": 552, "rev-vdW-DF2": 544, "PBEsol": 553}}, {"assignment": "Hf–O stretch of OH on Hf", "at": "O121", "coupling_percent": 4, "modes": 1, "harmonic_per_cm": {"r²SCAN+rVV10": 540, "rev-vdW-DF2": 517, "PBEsol": 513}, "bond_Å": {"r²SCAN+rVV10": 2.037, "rev-vdW-DF2": 2.05, "PBEsol": 2.049}, "force_constant_eV_per_Å2": 12.6}], "strongest_left_out_for_their_coupling": ["antisymmetric Hf–O stretch of OH on two Hf", "symmetric Hf–O stretch of OH on two Hf", "Hf–O stretch of OH on two Hf"], "positions_Å": "Hf97 -3.62 9.28 13.55; O109 -1.55 8.93 14.15; O115 -5.19 6.40 14.84; O116 1.07 10.07 14.84; H118 -4.68 7.15 15.24; H119 1.59 10.83 15.24; O121 -3.91 8.69 15.47; H124 -3.13 8.65 16.02"}, "after_the_step": {"moving_atoms": "Hf₃SiC₃H₉O₄Cl₂", "modes_given": "35 of 66", "bands": [{"assignment": "O–H stretch of hydrogen-bonded OH on two Hf", "at": "O115", "modes": 1, "harmonic_per_cm": {"r²SCAN+rVV10": 3402, "rev-vdW-DF2": 3224, "PBEsol": 3100}, "with_anharmonicity_per_cm": 3160, "harmonic_with_D_per_cm": 2479, "bond_Å": {"r²SCAN+rVV10": 0.982, "rev-vdW-DF2": 0.997, "PBEsol": 1.005}, "force_constant_eV_per_Å2": 40.0, "hydrogen_bond": "1.87 Å from H to O"}, {"assignment": "O–H stretch of hydrogen-bonded OH on two Hf", "at": "O116", "modes": 1, "harmonic_per_cm": {"r²SCAN+rVV10": 3266, "rev-vdW-DF2": 3085, "PBEsol": 2801}, "with_anharmonicity_per_cm": 2997, "harmonic_with_D_per_cm": 2381, "bond_Å": {"r²SCAN+rVV10": 0.989, "rev-vdW-DF2": 1.004, "PBEsol": 1.022}, "force_constant_eV_per_Å2": 37.0, "hydrogen_bond": "1.79 Å from H to O"}, {"assignment": "antisymmetric C–H stretch of CH₃ on C", "at": "C128", "modes": 2, "harmonic_per_cm": {"r²SCAN+rVV10": 3087, "rev-vdW-DF2": 3002, "PBEsol": 3020}, "with_anharmonicity_per_cm": 2957, "harmonic_with_D_per_cm": 2286, "normal_intensity_km_per_mol": {"r²SCAN+rVV10": 1.2, "rev-vdW-DF2": 1.2, "PBEsol": 1.3}, "in_plane_intensity_km_per_mol": {"PBEsol": 72}, "bond_Å": {"r²SCAN+rVV10": 1.094, "rev-vdW-DF2": 1.102, "PBEsol": 1.104}, "force_constant_eV_per_Å2": 29.6}, {"assignment": "antisymmetric C–H stretch of CH₂ on C and Si", "at": "C130", "share_percent": 61, "mixed_with": "antisymmetric C–H stretch of CH₂ on two C (27%)", "modes": 1, "harmonic_per_cm": {"r²SCAN+rVV10": 3060, "rev-vdW-DF2": 2976, "PBEsol": 2995}, "with_anharmonicity_per_cm": 2930, "harmonic_with_D_per_cm": 2267, "normal_intensity_km_per_mol": {"r²SCAN+rVV10": 0.3, "rev-vdW-DF2": 0.4, "PBEsol": 0.4}, "in_plane_intensity_km_per_mol": {"PBEsol": 11}, "bond_Å": {"r²SCAN+rVV10": 1.097, "rev-vdW-DF2": 1.106, "PBEsol": 1.107}, "force_constant_eV_per_Å2": 29.1}, {"assignment": "antisymmetric C–H stretch of CH₂ on two C", "at": "C129", "share_percent": 58, "mixed_with": "antisymmetric C–H stretch of CH₂ on C and Si (36%)", "modes": 1, "harmonic_per_cm": {"r²SCAN+rVV10": 3041, "rev-vdW-DF2": 2956, "PBEsol": 2974}, "with_anharmonicity_per_cm": 2911, "harmonic_with_D_per_cm": 2253, "normal_intensity_km_per_mol": {"r²SCAN+rVV10": 0.6, "rev-vdW-DF2": 0.4, "PBEsol": 0.1}, "in_plane_intensity_km_per_mol": {"PBEsol": 0.2}, "bond_Å": {"r²SCAN+rVV10": 1.095, "rev-vdW-DF2": 1.104, "PBEsol": 1.106}, "force_constant_eV_per_Å2": 28.9}, {"assignment": "symmetric C–H stretch of CH₂ on two C", "at": "C129", "share_percent": 67, "mixed_with": "symmetric C–H stretch of CH₃ on C (25%)", "modes": 1, "harmonic_per_cm": {"r²SCAN+rVV10": 3012, "rev-vdW-DF2": 2934, "PBEsol": 2947}, "with_anharmonicity_per_cm": 2882, "harmonic_with_D_per_cm": 2190, "normal_intensity_km_per_mol": {"r²SCAN+rVV10": 24, "rev-vdW-DF2": 29, "PBEsol": 11}, "in_plane_intensity_km_per_mol": {"PBEsol": 25}, "bond_Å": {"r²SCAN+rVV10": 1.096, "rev-vdW-DF2": 1.105, "PBEsol": 1.106}, "force_constant_eV_per_Å2": 28.8}, {"assignment": "symmetric C–H stretch of CH₃ on C", "at": "C128", "share_percent": 76, "mixed_with": "symmetric C–H stretch of CH₂ on two C (23%)", "modes": 1, "harmonic_per_cm": {"r²SCAN+rVV10": 3009, "rev-vdW-DF2": 2929, "PBEsol": 2940}, "with_anharmonicity_per_cm": 2879, "harmonic_with_D_per_cm": 2162, "normal_intensity_km_per_mol": {"r²SCAN+rVV10": 14, "rev-vdW-DF2": 5.3, "PBEsol": 20}, "in_plane_intensity_km_per_mol": {"PBEsol": 7.9}, "bond_Å": {"r²SCAN+rVV10": 1.094, "rev-vdW-DF2": 1.102, "PBEsol": 1.104}, "force_constant_eV_per_Å2": 29.6}, {"assignment": "symmetric C–H stretch of CH₂ on C and Si", "at": "C130", "modes": 1, "harmonic_per_cm": {"r²SCAN+rVV10": 2997, "rev-vdW-DF2": 2917, "PBEsol": 2932}, "with_anharmonicity_per_cm": 2866, "harmonic_with_D_per_cm": 2178, "normal_intensity_km_per_mol": {"r²SCAN+rVV10": 0.0, "rev-vdW-DF2": 0.0, "PBEsol": 0.0}, "in_plane_intensity_km_per_mol": {"PBEsol": 2.8}, "bond_Å": {"r²SCAN+rVV10": 1.097, "rev-vdW-DF2": 1.106, "PBEsol": 1.108}, "force_constant_eV_per_Å2": 29.0}, {"assignment": "antisymmetric deformation of CH₃ on C", "at": "C128", "share_percent": 79, "mixed_with": "scissor of CH₂ on two C (17%)", "modes": 2, "harmonic_per_cm": {"r²SCAN+rVV10": 1491, "rev-vdW-DF2": 1445, "PBEsol": 1422}, "range_per_cm": [1488, 1495], "harmonic_with_D_per_cm": 1081, "normal_intensity_km_per_mol": {"r²SCAN+rVV10": 0.8, "rev-vdW-DF2": 0.7, "PBEsol": 0.9}, "in_plane_intensity_km_per_mol": {"PBEsol": 15}}, {"assignment": "scissor of CH₂ on two C", "at": "C129", "share_percent": 64, "mixed_with": "antisymmetric deformation of CH₃ on C (33%)", "modes": 1, "harmonic_per_cm": {"r²SCAN+rVV10": 1480, "rev-vdW-DF2": 1435, "PBEsol": 1414}, "normal_intensity_km_per_mol": {"r²SCAN+rVV10": 0.2, "rev-vdW-DF2": 0.3, "PBEsol": 0.5}, "in_plane_intensity_km_per_mol": {"PBEsol": 0.2}}, {"assignment": "scissor of CH₂ on C and Si", "at": "C130", "modes": 1, "harmonic_per_cm": {"r²SCAN+rVV10": 1432, "rev-vdW-DF2": 1391, "PBEsol": 1366}, "normal_intensity_km_per_mol": {"r²SCAN+rVV10": 1.6, "rev-vdW-DF2": 1.3, "PBEsol": 1.3}, "in_plane_intensity_km_per_mol": {"PBEsol": 3.1}}, {"assignment": "umbrella of CH₃ on C", "at": "C128", "modes": 1, "harmonic_per_cm": {"r²SCAN+rVV10": 1391, "rev-vdW-DF2": 1357, "PBEsol": 1333}, "normal_intensity_km_per_mol": {"r²SCAN+rVV10": 0.9, "rev-vdW-DF2": 0.8, "PBEsol": 2.0}, "in_plane_intensity_km_per_mol": {"PBEsol": 0.7}}, {"assignment": "wag of CH₂ on two C", "at": "C129", "share_percent": 66, "modes": 1, "harmonic_per_cm": {"r²SCAN+rVV10": 1349, "rev-vdW-DF2": 1312, "PBEsol": 1293}, "normal_intensity_km_per_mol": {"r²SCAN+rVV10": 1.8, "rev-vdW-DF2": 1.6, "PBEsol": 1.4}, "in_plane_intensity_km_per_mol": {"PBEsol": 0.8}}, {"assignment": "twist of CH₂ on two C", "at": "C129", "share_percent": 63, "mixed_with": "twist of CH₂ on C and Si (19%)", "modes": 1, "harmonic_per_cm": {"r²SCAN+rVV10": 1325, "rev-vdW-DF2": 1282, "PBEsol": 1266}, "harmonic_with_D_per_cm": 973, "normal_intensity_km_per_mol": {"r²SCAN+rVV10": 0.3, "rev-vdW-DF2": 0.1, "PBEsol": 0.2}, "in_plane_intensity_km_per_mol": {"PBEsol": 1.6}}, {"assignment": "twist of CH₂ on C and Si", "at": "C130", "share_percent": 35, "mixed_with": "rock of CH₃ on C (34%)", "modes": 1, "harmonic_per_cm": {"r²SCAN+rVV10": 1241, "rev-vdW-DF2": 1201, "PBEsol": 1184}, "harmonic_with_D_per_cm": 1007, "normal_intensity_km_per_mol": {"r²SCAN+rVV10": 0.0, "rev-vdW-DF2": 0.0, "PBEsol": 0.0}, "in_plane_intensity_km_per_mol": {"PBEsol": 2.4}}, {"assignment": "wag of CH₂ on C and Si", "at": "C130", "share_percent": 73, "mixed_with": "rock of CH₃ on C (16%)", "modes": 1, "harmonic_per_cm": {"r²SCAN+rVV10": 1215, "rev-vdW-DF2": 1179, "PBEsol": 1157}, "harmonic_with_D_per_cm": 1000, "normal_intensity_km_per_mol": {"r²SCAN+rVV10": 1.0, "rev-vdW-DF2": 0.4, "PBEsol": 1.3}, "in_plane_intensity_km_per_mol": {"PBEsol": 2.5}}, {"assignment": "C–C stretch of CH₂ on C and Si", "at": "C130", "share_percent": 38, "mixed_with": "rock of CH₃ on C (33%); wag of CH₂ on C and Si (20%)", "modes": 1, "harmonic_per_cm": {"r²SCAN+rVV10": 1080, "rev-vdW-DF2": 1054, "PBEsol": 1061}, "normal_intensity_km_per_mol": {"r²SCAN+rVV10": 7.1, "rev-vdW-DF2": 6.2, "PBEsol": 7.1}, "in_plane_intensity_km_per_mol": {"PBEsol": 19}, "bond_Å": {"r²SCAN+rVV10": 1.529, "rev-vdW-DF2": 1.533, "PBEsol": 1.525}, "force_constant_eV_per_Å2": 16.8}, {"assignment": "C–C stretch of CH₃ on C", "at": "C128", "share_percent": 63, "mixed_with": "C–C stretch of CH₂ on C and Si (17%)", "modes": 1, "harmonic_per_cm": {"r²SCAN+rVV10": 1047, "rev-vdW-DF2": 1022, "PBEsol": 1031}, "harmonic_with_D_per_cm": 861, "normal_intensity_km_per_mol": {"r²SCAN+rVV10": 0.1, "rev-vdW-DF2": 0.0, "PBEsol": 1.8}, "in_plane_intensity_km_per_mol": {"PBEsol": 11}, "bond_Å": {"r²SCAN+rVV10": 1.526, "rev-vdW-DF2": 1.53, "PBEsol": 1.523}, "force_constant_eV_per_Å2": 18.1}, {"assignment": "bend of OH on two Hf", "at": "O116", "modes": 1, "harmonic_per_cm": {"r²SCAN+rVV10": 1034, "rev-vdW-DF2": 1029, "PBEsol": 1101}, "harmonic_with_D_per_cm": 756}, {"assignment": "twist of CH₂ on C and Si", "at": "C130", "share_percent": 47, "mixed_with": "rock of CH₃ on C (27%)", "modes": 1, "harmonic_per_cm": {"r²SCAN+rVV10": 1023, "rev-vdW-DF2": 990, "PBEsol": 975}, "harmonic_with_D_per_cm": 753, "normal_intensity_km_per_mol": {"r²SCAN+rVV10": 0.1, "rev-vdW-DF2": 0.1, "PBEsol": 0.0}, "in_plane_intensity_km_per_mol": {"PBEsol": 21}}, {"assignment": "bend of OH on two Hf", "at": "O115", "modes": 1, "harmonic_per_cm": {"r²SCAN+rVV10": 994, "rev-vdW-DF2": 993, "PBEsol": 1027}, "harmonic_with_D_per_cm": 723, "normal_intensity_km_per_mol": {"r²SCAN+rVV10": 0.9, "rev-vdW-DF2": 0.7, "PBEsol": 0.7}}, {"assignment": "C–C stretch of CH₂ on C and Si", "at": "C130", "share_percent": 31, "mixed_with": "C–C stretch of CH₃ on C (22%); rock of CH₃ on C (21%)", "modes": 1, "harmonic_per_cm": {"r²SCAN+rVV10": 914, "rev-vdW-DF2": 888, "PBEsol": 892}, "normal_intensity_km_per_mol": {"r²SCAN+rVV10": 12, "rev-vdW-DF2": 8.9, "PBEsol": 11}, "in_plane_intensity_km_per_mol": {"PBEsol": 24}, "bond_Å": {"r²SCAN+rVV10": 1.529, "rev-vdW-DF2": 1.533, "PBEsol": 1.525}, "force_constant_eV_per_Å2": 16.8}, {"assignment": "Si–O stretch of O on Hf and Si", "at": "O121", "modes": 1, "harmonic_per_cm": {"r²SCAN+rVV10": 885, "rev-vdW-DF2": 856, "PBEsol": 872}, "harmonic_with_D_per_cm": 878, "bond_Å": {"r²SCAN+rVV10": 1.642, "rev-vdW-DF2": 1.657, "PBEsol": 1.656}, "force_constant_eV_per_Å2": 22.6}, {"assignment": "rock of CH₂ on C and Si", "at": "C130", "share_percent": 34, "mixed_with": "rock of CH₃ on C (30%); rock of CH₂ on two C (17%)", "modes": 1, "harmonic_per_cm": {"r²SCAN+rVV10": 820, "rev-vdW-DF2": 798, "PBEsol": 780}, "normal_intensity_km_per_mol": {"r²SCAN+rVV10": 3.4, "rev-vdW-DF2": 2.2, "PBEsol": 2.5}, "in_plane_intensity_km_per_mol": {"PBEsol": 11}}, {"assignment": "bend of OH on two Hf", "at": "O116", "modes": 1, "harmonic_per_cm": {"r²SCAN+rVV10": 812, "rev-vdW-DF2": 829, "PBEsol": 936}, "harmonic_with_D_per_cm": 592}, {"assignment": "bend of OH on two Hf", "at": "O115", "modes": 1, "harmonic_per_cm": {"r²SCAN+rVV10": 761, "rev-vdW-DF2": 773, "PBEsol": 813}, "harmonic_with_D_per_cm": 558}, {"assignment": "Si–C stretch of CH₂ on C and Si", "at": "C130", "share_percent": 53, "modes": 1, "harmonic_per_cm": {"r²SCAN+rVV10": 735, "rev-vdW-DF2": 708, "PBEsol": 709}, "harmonic_with_D_per_cm": 668, "bond_Å": {"r²SCAN+rVV10": 1.89, "rev-vdW-DF2": 1.9, "PBEsol": 1.895}, "force_constant_eV_per_Å2": 12.1}, {"assignment": "rock of CH₂ on C and Si", "at": "C130", "share_percent": 43, "mixed_with": "rock of CH₂ on two C (24%)", "modes": 1, "harmonic_per_cm": {"r²SCAN+rVV10": 713, "rev-vdW-DF2": 690, "PBEsol": 680}}, {"assignment": "Hf–O stretch of O on Hf and Si", "at": "O121", "share_percent": 51, "mixed_with": "antisymmetric Hf–O stretch of O on three Hf and Si (22%); Si–O stretch of O on three Hf and Si (20%)", "modes": 1, "harmonic_per_cm": {"r²SCAN+rVV10": 621, "rev-vdW-DF2": 597, "PBEsol": 595}, "harmonic_with_D_per_cm": 620, "bond_Å": {"r²SCAN+rVV10": 2.048, "rev-vdW-DF2": 2.063, "PBEsol": 2.059}, "force_constant_eV_per_Å2": 10.3}, {"assignment": "Si–O stretch of O on three Hf and Si", "at": "O109", "share_percent": 37, "mixed_with": "Hf–O stretch of O on Hf and Si (24%)", "modes": 1, "harmonic_per_cm": {"r²SCAN+rVV10": 596, "rev-vdW-DF2": 561, "PBEsol": 574}, "harmonic_with_D_per_cm": 586, "bond_Å": {"r²SCAN+rVV10": 1.787, "rev-vdW-DF2": 1.818, "PBEsol": 1.798}, "force_constant_eV_per_Å2": 6.9}, {"assignment": "Hf–O stretch of O on three Hf and Si", "at": "O109", "share_percent": 51, "coupling_percent": 5, "modes": 1, "harmonic_per_cm": {"r²SCAN+rVV10": 450, "rev-vdW-DF2": 437, "PBEsol": 436}, "harmonic_with_D_per_cm": 443, "normal_intensity_km_per_mol": {"r²SCAN+rVV10": 0.1, "rev-vdW-DF2": 0.0, "PBEsol": 0.0}, "bond_Å": {"r²SCAN+rVV10": 2.334, "rev-vdW-DF2": 2.321, "PBEsol": 2.322}}, {"assignment": "skeletal bend at Si on C, two Cl and two O", "at": "Si127", "share_percent": 40, "modes": 1, "harmonic_per_cm": {"r²SCAN+rVV10": 415, "rev-vdW-DF2": 402, "PBEsol": 401}, "harmonic_with_D_per_cm": 397, "normal_intensity_km_per_mol": {"r²SCAN+rVV10": 0.0, "rev-vdW-DF2": 0.1, "PBEsol": 0.0}}, {"assignment": "antisymmetric Si–Cl stretch of Cl on Hf and Si", "at": "Cl139 Cl140", "share_percent": 32, "modes": 1, "harmonic_per_cm": {"r²SCAN+rVV10": 305, "rev-vdW-DF2": 293, "PBEsol": 296}, "harmonic_with_D_per_cm": 292, "bond_Å": {"r²SCAN+rVV10": 2.26, "rev-vdW-DF2": 2.265, "PBEsol": 2.25}, "force_constant_eV_per_Å2": 2.8}], "strongest_left_out_for_their_coupling": ["antisymmetric Hf–O stretch of O on three Hf and Si", "antisymmetric Hf–O stretch of OH on two Hf", "symmetric Hf–O stretch of OH on two Hf", "antisymmetric Si–Cl stretch of Cl on Hf and Si"], "positions_Å": "Hf97 -3.68 9.30 13.52; Hf100 -1.09 6.80 13.63; Hf107 -0.59 10.93 13.90; O109 -1.56 8.92 14.43; O115 -5.18 6.39 14.84; O116 1.16 10.08 14.81; H118 -4.66 7.10 15.27; H119 1.66 10.79 15.29; O121 -3.73 8.71 15.47; Si127 -2.21 8.78 16.09; C128 -3.72 7.54 19.88; C129 -3.43 7.52 18.38; C130 -2.57 8.71 17.95; H131 -4.25 8.45 20.16; H132 -2.80 7.49 20.45; H133 -4.34 6.69 20.17; H134 -2.93 6.58 18.12; H135 -4.37 7.54 17.82; H136 -1.63 8.73 18.51; H137 -3.10 9.64 18.18; Cl139 -1.37 10.88 16.39; Cl140 -0.90 6.96 16.27"}, "difference_spectrum": {"about": "r²SCAN+rVV10's harmonic spectrum of the moving groups alone, after the step less before, for a field along the normal, with Gaussian lines 20 cm⁻¹ wide at half height. These are its largest peaks above 1150 cm⁻¹ that come from the bands given, each as the km/mol of one line of the same height. A band that only shifts makes a loss beside a gain, though one of the two can be too low or too weak to be listed. Gases aren't included. Nor are any groups that were held, whose intensities can change by as much or more, as an adsorbate screens or turns them.", "peaks": [{"per_cm": 3809, "mostly": "O–H stretch of OH on Hf"}, {"per_cm": 3402, "mostly": "O–H stretch of hydrogen-bonded OH on two Hf"}, {"per_cm": 3266, "mostly": "O–H stretch of hydrogen-bonded OH on two Hf"}, {"per_cm": 3110, "mostly": "O–H stretch of hydrogen-bonded OH on two Hf"}, {"per_cm": 3011, "gain": 37, "mostly": "symmetric C–H stretch of CH₂ on two C"}, {"per_cm": 1432, "gain": 1.6, "mostly": "scissor of CH₂ on C and Si"}, {"per_cm": 1349, "gain": 1.8, "mostly": "wag of CH₂ on two C"}, {"per_cm": 1215, "gain": 1.0, "mostly": "wag of CH₂ on C and Si"}], "held_groups": "By PBEsol's forces in fields of ±0.1 V/Å, and with each bond as a local mode, the held bonds' stretches' summed normal intensity goes from 62 to 46 km/mol for 3 O–H."}, "run_times": ["r²SCAN+rVV10 relaxation in VASP, after a rough warm-up in PBEsol, 3 runs (126 to 138 atoms): 1,582 to 7,788 s each on 32 vCPUs (AMD EPYC).", "r²SCAN+rVV10 force constants and dipole derivatives by finite differences in VASP, after a rough warm-up in PBEsol, 10 runs (126 to 138 atoms): 2,249 to 17,104 s each on 32 vCPUs (AMD EPYC, Intel Xeon).", "rev-vdW-DF2 relaxation in VASP, after a rough warm-up in PBEsol, 2 runs (126 atoms): 1,130 to 11,230 s each on 16 vCPUs (AMD EPYC).", "rev-vdW-DF2 force constants and dipole derivatives by finite differences in VASP, after a rough warm-up in PBEsol, 4 runs (126 atoms): 1,731 to 4,114 s each on 16 vCPUs (AMD EPYC, Intel Xeon).", "PBEsol relaxation in VASP, after a rough warm-up in PBEsol, 3 runs (126 to 138 atoms): 1,282 to 9,622 s each on 16 vCPUs (AMD EPYC).", "PBEsol force constants and dipole derivatives by finite differences in VASP, after a rough warm-up in PBEsol, 7 runs (126 to 138 atoms): 1,556 to 8,937 s each on 16 vCPUs (AMD EPYC, Intel Xeon).", "PBEsol Born charges by perturbation theory in VASP, after a rough warm-up in PBEsol, 2 runs (126 to 138 atoms): 9,251 to 9,593 s each on 16 vCPUs (AMD EPYC).", "PBEsol forces in two fields along the normal in VASP, after a rough warm-up in PBEsol, 2 runs (126 to 138 atoms): 695 to 977 s each on 16 vCPUs (AMD EPYC).", "rev-vdW-DF2 relaxation in VASP, after a rough warm-up in PBEsol (138 atoms): 1,764 s on 32 vCPUs (AMD EPYC).", "rev-vdW-DF2 force constants and dipole derivatives by finite differences in VASP, after a rough warm-up in PBEsol, 3 runs (138 atoms): 4,900 to 8,337 s each on 32 vCPUs (AMD EPYC, Intel Xeon)."]}